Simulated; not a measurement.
{"formula": "GaSiTe", "space_group": "R-3m", "property": "lattice thermal conductivity", "of": {"temperature_K": 600}, "method": {"name": "the phonons' Boltzmann equation with three-phonon, four-phonon and isotope scattering, and wave-like tunnelling between branches, on forces from r²SCAN+rVV10", "program": "The DFT code, phono3py 4.13 and FourPhonon 1.3, with our own scripts for the force constants", "known_error": "In our test of r²SCAN+rVV10 near 300 K on 14 crystals of layers or chains, and none of molecules, it was typically a factor of 1.4 from the measured value, and mostly too high."}, "notes": ["The conductivity is a mean over directions, for the perfect lattice as it is at 0 K, whether or not that survives to this temperature.", "The force constants were fitted to the forces in 124 randomly displaced supercells, with Born charges found by perturbation theory with r²SCAN.", "Across weak bonds the value is the least sure: in three layered crystals, other random supercells moved it by 11 to 24%, and the ratio of the best direction to the worst by up to 37%.", "The strongest bonds set the cubic forces' share, which says little of a loosely held atom.", "The carriers' medians are weighted by the heat that each mode carries, and that of the free path needn't be the product of the other two. These medians follow whichever modes still carry the heat, so more scattering can raise them.", "The carriers' speed along a direction is only its part that way, and the figures that name no direction are of the mean.", "Branches are counted from the lowest at each wavevector.", "The phonons' mesh has 2,025 wavevectors, and a listed mode's share of the heat is that of all its equivalent wavevectors together. The modes nearest Γ also stand for the longer waves that the mesh misses, so their shares, and those of the lowest frequencies, depend on the mesh. The four-phonon rates are sampled at random, so the lifetime and share of a mode that is scattered mostly that way can be far off.", "Tunnelling between branches is in the conductivity, and is left out of the shares of the heat and of the medians.", "The grains' walls are taken to scatter every phonon. The values by axis within one grain include tunnelling.", "The crystal is taken as perfectly ordered, and any mixing of its elements on one kind of site, as in a solid solution, would usually lower the conductivity, and greatly if their masses differ widely.", "Wavevectors q are in the reciprocal axes of the conventional cell.", "The values leave out spin–orbit coupling.", "The remaining notes are on the crystal's structure and ground state.", "Without spin–orbit coupling, a narrow gap in r²SCAN+rVV10 of a compound of Sb, Te, Hg or Tl can be too wide as well as too narrow."], "caution": "Some of these results are doubtful; see the notes after them.", "structure": {"cell": {"a": 3.982, "c": 34.869}, "sites": [["Ga", "6c", 0, 0, 0.2455], ["Si", "6c", 0, 0, 0.177], ["Te", "6c", 0, 0, 0.3841]], "relaxed_in": "r²SCAN+rVV10", "starting_structure": "a calculated one, made by putting other elements into a structure from the Materials Project or the Crystallography Open Database and relaxing it with the learned potential PET-OMat"}, "values": {"conductivity_W_per_m_K": 10, "conductivity_by_axis_W_per_m_K": {"a": 15, "b": 15, "c": 1.1}, "isotopically_pure_conductivity_W_per_m_K": 11, "conductivity_in_100_nm_grains_W_per_m_K": 6.2, "conductivity_by_axis_within_one_100_nm_grain_W_per_m_K": {"a": 8.9, "b": 8.9, "c": 0.6}, "frequency_below_which_heat_is_carried_in_100_nm_grains_cm-1": {"50%": 67, "90%": 177}, "percent_of_heat_by_the_lowest_three_branches_in_100_nm_grains": 47, "lattice_thermal_diffusivity_mm2_per_s": 6.7, "isochoric_heat_capacity_MJ_per_m3_K": 1.52, "heat_carriers": {"median_free_path_nm": 64, "median_speed_km_per_s": 2.2, "median_lifetime_ps": 35, "percent_of_heat_capacity_that_carries_half_the_heat": 3.6}, "heat_carriers_along_the_best_direction": {"median_speed_km_per_s": 1.8, "median_lifetime_ps": 35, "percent_of_heat_capacity_that_carries_half_the_heat": 2.4}, "heat_carriers_along_the_worst_direction": {"median_speed_km_per_s": 0.74, "median_lifetime_ps": 48, "percent_of_heat_capacity_that_carries_half_the_heat": 0.22}, "frequency_below_which_heat_is_carried_cm-1": {"50%": 57, "90%": 168}, "percent_of_heat_by_frequency_cm-1": {"0 to 25": 8, "25 to 50": 29, "50 to 75": 35, "75 to 100": 7, "100 to 125": 3, "125 to 150": 4, "150 to 175": 7, "175 to 200": 1, "200 to 225": 1, "over 225": 5}, "percent_of_heat_by_branch": {"1": 13, "2": 23, "3": 20, "4": 11, "5": 9, "6": 2, "7 to 18": 21}, "modes_that_carry_the_most_heat": [{"branch": 3, "at": "q = (1/15, 0, 0)", "equivalent_wavevectors": 6, "frequency_cm-1": 29, "speed_km_per_s": 4.2, "lifetime_ps": 73, "percent_of_heat": 2.4}, {"branch": 3, "at": "q = (1/15, 0, 1/3)", "equivalent_wavevectors": 6, "frequency_cm-1": 30, "speed_km_per_s": 4.1, "lifetime_ps": 74, "percent_of_heat": 1.9}, {"branch": 3, "at": "q = (0, 1/15, 1/3)", "equivalent_wavevectors": 6, "frequency_cm-1": 30, "speed_km_per_s": 4.1, "lifetime_ps": 54, "percent_of_heat": 1.4}, {"branch": 2, "at": "q = (1/15, 0, 0)", "equivalent_wavevectors": 6, "frequency_cm-1": 18, "speed_km_per_s": 2.6, "lifetime_ps": 100, "percent_of_heat": 1.2}, {"branch": 2, "at": "q = (0, 1/15, 1/3)", "equivalent_wavevectors": 6, "frequency_cm-1": 19, "speed_km_per_s": 2.5, "lifetime_ps": 110, "percent_of_heat": 1.0}, {"branch": 3, "at": "q = (1/15, 0, 2/3)", "equivalent_wavevectors": 6, "frequency_cm-1": 32, "speed_km_per_s": 3.8, "lifetime_ps": 55, "percent_of_heat": 0.9}, {"branch": 2, "at": "q = (1/15, 1/15, 1/3)", "equivalent_wavevectors": 12, "frequency_cm-1": 33, "speed_km_per_s": 2.8, "lifetime_ps": 51, "percent_of_heat": 0.8}, {"branch": 1, "at": "q = (1/15, 0, 0)", "equivalent_wavevectors": 6, "frequency_cm-1": 13, "speed_km_per_s": 2.2, "lifetime_ps": 86, "percent_of_heat": 0.8}], "heat_capacity_weighted_anharmonic_linewidth_percent_of_frequency": 1.2, "cubic_forces_at_classical_thermal_displacements_percent_of_harmonic": 23, "four_phonon_percent_of_heat_carrying_phonons_scattering": 26, "tunnelling_percent_of_conductivity": 1}, "ground_state": {"method": "r²SCAN+rVV10", "program": "dft", "energy_above_hull_meV_per_atom": 25, "magnetic_order": "none"}, "notes_on_the_results": {"notes": ["The conductivity would be 52% higher without four-phonon scattering, and 10% lower in the relaxation-time approximation. The rise without four-phonon scattering is more than those collisions' share suggests, partly since it rests on modes with little other scattering, which are sampled coarsely.", "Our own correction for the longest sound waves, which phono3py's mesh samples poorly, gives 5% of the conductivity.", "By the fitted force constants, the lowest optical mode at Γ is 43 cm⁻¹, moving the atoms mostly perpendicular to c, with 66% of its kinetic energy on Te and 34% on Ga; and the lowest mode of the waves that double the cell, at q = (0, 0, 3/2), is 17 cm⁻¹, moving the atoms mostly perpendicular to c, with 56% of its kinetic energy on Te, 31% on Ga and 13% on Si. Under 40 cm⁻¹ the fit can be off by tens of cm⁻¹, and can hide a weak instability. A mode can be low because its atoms are heavy, so these shares needn't show which atom is held most loosely.", "A separate calculation of its harmonic spectrum, by frozen waves, found no imaginary mode at its own wavevectors."]}, "run_times": {"this_property": ["Drawing of randomly displaced supercells: 1 s on 4 vCPUs (AMD EPYC).", "r²SCAN+rVV10 single point, 122 runs: from 8 s (18 atoms, 16 k-points) to 78 s (30 atoms, 8 k-points) on 4 vCPUs, summing to 46 min.", "r²SCAN+rVV10 single point, 6 runs (30 atoms, 8 k-points): 5 to 20 s each on 16 vCPUs, summing to 53 s.", "r²SCAN DFPT permittivity and Born charges with their ground state (6 atoms, 169 k-points, 675-point k-mesh for the density and further k-points of its own for the field's response): 41 s on 16 vCPUs (AMD EPYC).", "phono3py and FourPhonon, phonon Boltzmann transport with three-phonon scattering and randomly sampled four-phonon processes, after a fit of force constants to given forces (6 atoms, 2,025 three-phonon q-points): 5.9 min on 16 vCPUs (AMD EPYC).", "Together these used 5.1 vCPU-hours."]}}